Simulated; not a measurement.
{"formula": "WMoPt4", "space_group": "P4/mmm", "property": "relaxed structure and formation energy", "method": {"name": "r²SCAN", "program": "our DFT code", "known_error": "On alloys and other crystals with few anions or none in our tests, it missed measured formation enthalpies by 0.05 eV per atom and volumes by 1.5% on average. Its competing phases and elements may have used any of our builds. Put on one zero, their energies agreed within 0.13 meV per atom in nine of ten, but about one magnetic run in fifty ended in another state."}, "notes": ["A learned potential took the relaxation's first steps, and DFT finished it. No distortion of lower symmetry was looked for, except any that an order of spins or orbitals brings, so the crystal may be unstable against one.", "The values with spin–orbit coupling rest on a further run, with no atom moved. All the others leave it out. In our tests on six compounds, our DFT code and VASP differed by 0.01 eV per atom on average in the coupling's effect on the formation energy.", "The hull is built from a list of measured and predicted phases of these elements, in the same method. Most of those were relaxed by a learned potential and then loosely by DFT, which in a few left the potential's cell as it was.", "In our tests the cohesive energies of 22 transition metals missed by 0.4 eV per atom on average, and a compound carries its elements' errors in proportion.", "The states at the Fermi level are averaged over about 0.1 eV.", "A label such as Pt1 counts that element's sites, in the structure's order.", "The formation energy is relative to bcc W, bcc Mo and fcc Pt.", "Our list of phases has no other structure of this formula, so none was compared."], "structure": {"cell": {"a": 2.764, "c": 11.997}, "sites": [["W", "1a", 0, 0, 0], ["Mo", "1d", 0.5, 0.5, 0.5], ["Pt", "2g", 0, 0, 0.3407], ["Pt", "2h", 0.5, 0.5, 0.1594]], "relaxed_in": "r²SCAN", "before_relaxation": {"source": "a calculated one from the Alexandria database", "space_group": "P4/mmm", "cell": {"a": 2.79, "c": 12.033}, "sites": [["W", "1a", 0, 0, 0], ["Mo", "1d", 0.5, 0.5, 0.5], ["Pt", "2g", 0, 0, 0.3405], ["Pt", "2h", 0.5, 0.5, 0.1597]]}}, "values": {"formation_energy_eV_per_atom": -0.323, "energy_above_hull_meV_per_atom": 44, "cohesive_energy_eV_per_atom": 6.38, "band_gap_eV": 0.0, "states_at_fermi_level_per_eV_per_atom": 0.63, "unenhanced_sommerfeld_coefficient_mJ_per_K2_per_mol_of_atoms": 1.48, "density_g_per_cm3": 19.21, "volume_Å3_per_atom": 15.27, "magnetic_order": "none", "formation_energy_with_spin_orbit_eV_per_atom": -0.305, "band_gap_with_spin_orbit_eV": 0.0, "states_at_fermi_level_with_spin_orbit_per_eV_per_atom": 0.61, "dimensions_of_bonding": 3, "is_polar": false, "nearest_neighbours_Å": {"Mo–Pt": 2.73, "W–Pt": 2.73}, "neighbours": {"W": "8 Pt at 2.73 Å and 4 W at 2.76 Å [cuboctahedron]", "Mo": "8 Pt at 2.73 Å and 4 Mo at 2.76 Å [cuboctahedron]", "Pt1": "4 Mo at 2.73 Å and 8 Pt (4 at 2.76 and 4 at 2.92 Å) [cuboctahedron]", "Pt2": "4 W at 2.73 Å and 8 Pt (4 at 2.76 and 4 at 2.92 Å) [cuboctahedron]"}, "lowest_mixture_of_other_formulas": [{"formula": "MoPt2", "space_group": "Immm", "share_of_atoms": 0.5, "formation_energy_eV_per_atom": -0.387, "structure_is_from": "the Materials Project"}, {"formula": "WPt2", "space_group": "Immm", "share_of_atoms": 0.5, "formation_energy_eV_per_atom": -0.348, "structure_is_from": "the Materials Project"}], "energy_above_that_mixture_meV_per_atom": 44}, "notes_on_the_results": {"notes": ["No lower state came from starting with parallel or opposed spins."]}, "run_times": {"relaxation_and_ground_state": ["The learned potential PET-MAD, first guess at the structure, which DFT may not use (6 atoms): 12 s on 4 vCPUs (Intel Xeon).", "Our DFT code, r²SCAN single point, 12 runs: from 7 s (6 atoms, 392 k-points, light settings) to 50 s (12 atoms, 200 k-points, spin-polarised, light settings) on 4 vCPUs (Intel Xeon), summing to 3.9 min.", "Our DFT code, r²SCAN relaxation (6 atoms, 392 k-points, 5 steps): 17 s on 4 vCPUs (Intel Xeon).", "Our DFT code, r²SCAN relaxation (6 atoms, 972 k-points, 5 steps): 7 s on 16 vCPUs (Intel Xeon).", "Our DFT code, r²SCAN single point with band energies (6 atoms, 484 k-points, bands at 241 k-points): 15 s on 4 vCPUs (Intel Xeon).", "Our DFT code, r²SCAN single point with density of states (6 atoms, 363 k-points, 2,904-point k-mesh for the density of states): 27 s on 4 vCPUs (Intel Xeon).", "Our DFT code, r²SCAN+SOC single point with density of states (6 atoms, 363 k-points, 2,904-point k-mesh for the density of states): 22 s on 16 vCPUs (Intel Xeon).", "Together these used 28 vCPU-minutes."]}}